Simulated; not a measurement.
{"formula": "Al2SbAs", "space_group": "P-4m2", "property": "a dopant's or impurity's charge states, levels and formation energy", "of": {"defect": "interstitial Pd"}, "series": ["Guests between the atoms in Al2SbAs (P-4m2)", "Pd between the atoms in different crystals"], "results": {"r²SCAN+rVV10": {"method": {"name": "r²SCAN+rVV10 supercell at one k-point, searched from several starting structures in PBEsol, corrected for its size, and set against HSE06's band edges, with the energies of the states that are stable or nearly so from a larger supercell of 96 atoms at four k-points", "program": "VASP 6.6.1 for the supercells and the alignment of the band edges, and our DFT code for the host's permittivities, gap in HSE06 and competing phases, with our own scripts for the search, the relaxations and the size correction", "known_error": "As it's run here, against 10 measured levels of interstitials (all in Si or Ge), this method was 0.08 eV off on average, or 7% of the gap (18% at worst), where guessing mid-gap is 27% off. Any that it didn't find in the gap (2) count as at its edge. That passed our mark. As it's run here, against 33 measured levels of 4d and 5d metals on a site (21 in Si or Ge), this method was 0.18 eV off on average, or 14% of the gap (35% at worst), and mostly too high, where guessing mid-gap is 26% off. Any that it didn't find in the gap (5) count as at its edge. That passed our mark. The tests of the method as it's run here weren't blind: the calculation, and our rules for which values count, were refined after results on those cases had been seen, though nothing was fitted to them. Formation energies were checked only for 8 interstitial 3d metals in Si, and were 0.43 eV (16%) from measured ones on average, and mostly too low.", "formation_energies": "They are VASP's, all lowered by 0.01 eV, which is our DFT code's difference from it on single points at a charge of 0, each with its own elements. That is because VASP's PAW files here are lighter."}, "values": {"host_band_gap_in_HSE06_eV": 1.33, "stable_charges": [1, 0], "further_charges_may_be_stable": true, "transition_levels": [{"charges": "+1/0", "above_valence_band_eV": 0.38, "below_conduction_band_eV": 0.96}], "formation_energy_with_fermi_level_at_valence_band_top_eV": {"+2": 1.53, "+1": 1.5, "0": 1.88}, "formation_energy_with_fermi_level_in_mid_gap_eV": 1.88, "growth_for_these_energies": {"favours_the_defect": "most", "chemical_potentials_from_elements_at_0_K_eV": {"Pd": -1.36}, "in_equilibrium_with": ["the phases into which the crystal would decompose, in its place", "elemental Sb", "solid AlSb from the Materials Project", "solid PdAl from the Materials Project"]}, "unpaired_electrons": {"+1": 1, "0": 0}, "capture_of_a_carrier": {"check_of_the_relaxation_energy": {"method": "r²SCAN+rVV10 in VASP, on its own structures, corrected for each cell's size", "in_the_first_supercell_at_one_k_point_eV": 0.24, "in_96_atoms_with_four_k_points_eV": 0.16, "note": "If the defect's level is nearly degenerate, those four can hide a real Jahn–Teller distortion, and that cell's value may itself be too low."}, "doubt": "In r²SCAN+rVV10 a larger supercell with four k-points makes the relaxation energy 33% lower. If the defect's level is nearly degenerate, those four can hide a real Jahn–Teller distortion, and that cell's value may itself be too low. Neither cell's value is known to be right. This capture's own is the first cell's, so it and the distance, Huang–Rhys factor, barrier and emission that go with it can't be trusted. The zero-phonon line doesn't depend on it.", "charge_before": 1, "captures": "electron", "zero_phonon_line_eV": 0.95, "relaxation_energy_eV": 0.24, "mean_phonon_energy_meV": 21, "huang_rhys_factor": null, "classical_barrier_to_nonradiative_capture_eV": null, "emission_peak_if_radiative_eV": null, "emission_width_at_300_K_eV": null}}, "bader_charges": {"method": "Bader's partition of r²SCAN+rVV10's density in our DFT code, on VASP's structures and spins, in units of e. They are usually much smaller than formal charges.", "by_the_cell's_charge": {"+1": {"guest": -0.51, "nearest_neighbours": [{"element": "Al", "count": 4, "mean_charge": 1.99, "in_the_perfect_crystal": 1.99}, {"element": "Sb", "count": 4, "mean_charge": -1.68, "in_the_perfect_crystal": -1.91}, {"element": "As", "count": 2, "mean_charge": -1.99, "in_the_perfect_crystal": -2.06}]}, "0": {"guest": -0.83, "nearest_neighbours": [{"element": "Al", "count": 3, "mean_charge": 2.0, "in_the_perfect_crystal": 1.99}, {"element": "Sb", "count": 2, "mean_charge": -1.66, "in_the_perfect_crystal": -1.91}, {"element": "As", "count": 1, "mean_charge": -1.86, "in_the_perfect_crystal": -2.06}]}}}, "second_code": {"method": "Our DFT code repeated the stable states in r²SCAN+rVV10 as single points on VASP's structures and spins, with its own PAW files and its own energies of the elements. It then searched each for a lower electronic state, with the spin free and the atoms held. The structures, the band edges, any change in a larger supercell and any hydrogen-like estimate are taken from the first calculation, so those aren't checked.", "levels_above_valence_band": {"(+1/0)": {"VASP_eV": 0.38, "dft_eV": 0.37, "difference_as_percent_of_the_gap": -0.6}}, "formation_energy_from_the_elements_in_mid_gap": {"VASP_eV": 0.53, "dft_eV": 0.52, "difference_as_percent": -2.3}, "search_by_charge": {"+1": "It found no state more than 0.05 eV lower.", "0": "It found no state more than 0.05 eV lower."}}, "g0w0": {"method": "Our DFT code ran G₀W₀ from r²SCAN, without spin–orbit coupling, on the host's own cell, with a k-mesh of 4×4×3, and on the defect's closed shells, with the supercell's 48 sites and one k-point. A closed shell's quasiparticle gives the level with the atoms held, and our own code corrects that for the cell's size, taking its charge as a point. VASP's energy of the relaxation that follows is added where an electron leaves, and subtracted where one arrives. A level that takes several electrons at once is the mean of its steps. These levels weren't converged in the cell's size or checked against measurements, and a d or f level can depend strongly on the functional from which G₀W₀ starts.", "host's_gap_eV": 1.6, "levels": {"(+1/0)": {"r²SCAN+rVV10's_level_as_percent_of_HSE06's_gap": 28, "G₀W₀'s_level_above_its_valence_band_eV": 0.3, "as_percent_of_its_gap": 19, "steps": [{"from_charge": 0, "to_charge": 1, "G₀W₀'s_level_with_the_atoms_held_eV": -0.14, "r²SCAN+rVV10's_relaxation_energy_eV": 0.4, "change_in_a_larger_supercell_eV": 0.05}]}}}}, "HSE06": {"method": {"name": "HSE06 supercell at one k-point, with the atoms relaxed from where r²SCAN+rVV10 left them after a search in PBEsol, and corrected for its size, with r²SCAN+rVV10's changes of energy in a larger supercell of 96 atoms at four k-points", "program": "Our DFT code, after the semilocal runs in VASP 6.6.1, with our own scripts for the search, the relaxations and the size correction", "known_error": "As it's run here, against 9 measured levels of interstitials (all in Si or Ge), this method was 0.13 eV off on average, or 12% of the gap (28% at worst), where guessing mid-gap is 26% off. Any that it didn't find in the gap (2) count as at its edge. That missed our pass mark, since it lacked over a fifth of the levels. It gave no value for 1 more. As it's run here, against 33 measured levels of 4d and 5d metals on a site (21 in Si or Ge), this method was 0.12 eV off on average, or 10% of the gap (32% at worst), and mostly too high, where guessing mid-gap is 26% off. Any that it didn't find in the gap (6) count as at its edge. That passed our mark. The tests of the method as it's run here weren't blind: the calculation, and our rules for which values count, were refined after results on those cases had been seen, though nothing was fitted to them."}, "values": {"host_band_gap_eV": 1.34, "stable_charges": [1, 0], "further_charges_may_be_stable": true, "transition_levels": [{"charges": "+1/0", "above_valence_band_eV": 0.24, "below_conduction_band_eV": 1.1}], "capture_of_a_carrier": {"check_of_the_relaxation_energy": {"method": "r²SCAN+rVV10 in VASP, on its own structures, corrected for each cell's size", "in_the_first_supercell_at_one_k_point_eV": 0.24, "in_96_atoms_with_four_k_points_eV": 0.16, "note": "If the defect's level is nearly degenerate, those four can hide a real Jahn–Teller distortion, and that cell's value may itself be too low."}, "doubt": "In r²SCAN+rVV10 a larger supercell with four k-points makes the relaxation energy 33% lower. If the defect's level is nearly degenerate, those four can hide a real Jahn–Teller distortion, and that cell's value may itself be too low. Neither cell's value is known to be right. This capture's own is the first cell's, so it and the distance, Huang–Rhys factor, barrier and emission that go with it can't be trusted. The zero-phonon line doesn't depend on it.", "charge_before": 1, "captures": "electron", "zero_phonon_line_eV": 1.1, "relaxation_energy_eV": 0.22, "mean_phonon_energy_meV": 24, "huang_rhys_factor": null, "classical_barrier_to_nonradiative_capture_eV": null, "emission_peak_if_radiative_eV": null, "emission_width_at_300_K_eV": null}}}, "DD-RSH-CAM": {"method": {"name": "DD-RSH-CAM supercell at one k-point, with the atoms relaxed from where r²SCAN+rVV10 left them after a search in PBEsol, and corrected for its size, with r²SCAN+rVV10's changes of energy in a larger supercell of 96 atoms at four k-points", "program": "Our DFT code, after the semilocal runs in VASP 6.6.1, with our own scripts for the search, the relaxations and the size correction", "known_error": "As it's run here, against 9 measured levels of interstitials (all in Si or Ge), this method was 0.23 eV off on average, or 20% of the gap (54% at worst), and mostly too high, where guessing mid-gap is 26% off. Any that it didn't find in the gap (2) count as at its edge. That missed our pass mark, since it lacked over a fifth of the levels. It gave no value for 1 more. As it's run here, against 31 measured levels of 4d and 5d metals on a site (21 in Si or Ge), this method was 0.17 eV off on average, or 13% of the gap (32% at worst), and mostly too high, where guessing mid-gap is 25% off. Any that it didn't find in the gap (6) count as at its edge. That passed our mark. It gave no value for 2 more. The tests of the method as it's run here weren't blind: the calculation, and our rules for which values count, were refined after results on those cases had been seen, though nothing was fitted to them."}, "values": {"host_band_gap_eV": 1.42, "stable_charges": [1, 0], "further_charges_may_be_stable": true, "transition_levels": [{"charges": "+1/0", "above_valence_band_eV": 0.3, "below_conduction_band_eV": 1.12}], "capture_of_a_carrier": {"check_of_the_relaxation_energy": {"method": "r²SCAN+rVV10 in VASP, on its own structures, corrected for each cell's size", "in_the_first_supercell_at_one_k_point_eV": 0.24, "in_96_atoms_with_four_k_points_eV": 0.16, "note": "If the defect's level is nearly degenerate, those four can hide a real Jahn–Teller distortion, and that cell's value may itself be too low."}, "doubt": "In r²SCAN+rVV10 a larger supercell with four k-points makes the relaxation energy 33% lower. If the defect's level is nearly degenerate, those four can hide a real Jahn–Teller distortion, and that cell's value may itself be too low. Neither cell's value is known to be right. This capture's own is the first cell's, so it and the distance, Huang–Rhys factor, barrier and emission that go with it can't be trusted. The zero-phonon line doesn't depend on it.", "charge_before": 1, "captures": "electron", "zero_phonon_line_eV": 1.12, "relaxation_energy_eV": 0.18, "mean_phonon_energy_meV": 27, "huang_rhys_factor": null, "classical_barrier_to_nonradiative_capture_eV": null, "emission_peak_if_radiative_eV": null, "emission_width_at_300_K_eV": null}}}}, "agreement": "The functionals r²SCAN+rVV10, HSE06 and DD-RSH-CAM agree that this defect can turn positive (a donor level), and that it is stable at a charge of +1 and 0. A level counts here however deep it is, and needn't dope the crystal. Further charges may be stable in each. The one level that can be compared is (+1/0): r²SCAN+rVV10, HSE06 and DD-RSH-CAM put it 29%, 18% and 21% of the way up their gaps, and differ by 11% of the gap. These results aren't independent: the hybrids start from r²SCAN+rVV10's structures and spins, or from each other's, and try no other charge, and r²SCAN+rVV10 takes HSE06's band edges.", "formation_energy_from_the_elements_in_mid_gap": {"about": "The guest comes from its element at 0 K, and any atom that it replaces returns to its own, so no compound limits their chemical potentials. The Fermi level is in the middle of HSE06's gap, and each method has its own lowest charge there. The elements have r²SCAN's structures and magnetic orders in each method, but for weak moments and moves worth under 0.05 eV, and any change that r²SCAN found in a larger supercell is added in each. Unless it's noted otherwise, the r²SCAN and rev-vdW-DF2 values are VASP's, shifted by our DFT code's difference from it on single points in r²SCAN. The HSE06 value comes from the same code and supercells as its levels, with no dispersion forces. The rev-vdW-DF2 value comes from single points in VASP on r²SCAN's structures and spins, at each charge within 0.5 eV of the lowest in r²SCAN. HSE06's and rev-vdW-DF2's formation energies haven't been checked against measurements. HSE06's value rests on elemental Pd, and a hybrid is poorly suited to a metal with partly filled d bands.", "r²SCAN+rVV10": {"program": "VASP, shifted towards our DFT code", "charge": 0, "energy_eV": 0.52}, "HSE06": {"program": "our DFT code", "charge": 0, "energy_eV": 0.07, "by_charge_with_fermi_level_at_valence_band_top_eV": {"+1": -0.17, "0": 0.07}}, "rev-vdW-DF2": {"program": "VASP, shifted towards our DFT code", "charge": 0, "energy_eV": 0.53}, "agreement": {"on_the_sign": "too near zero to tell", "spread_eV": 0.46, "spread_as_percent_of_the_mean_size": 123}}, "explaining_quantities": {"about": "These are for the first supercell, and the charges that came out stable, except those whose energy is only an estimate. Each functional relaxes from the last one's structure, and stops once it's predicted to gain under 8 meV more (16 in r²SCAN, after its first step), so distances may be a few hundredths of an Å off its own minimum, or still the last one's. One k-point can split bonds that should be equal, by as much as 6% for a soft centre in a narrow gap, and so a splitting of that size doesn't show a real distortion. A guest's move off its site may be false too. Orbitals are Kohn–Sham ones at the supercell's one k-point, which misses the band edges, and count from that functional's own valence-band top with no correction for the cell's charge, so they aren't transition levels. The nearest atoms needn't all be bonded.", "host_band_edges_on_r²SCAN+rVV10's_structure_with_the_mean_potentials_aligned": {"r²SCAN+rVV10": {"valence_band_top_eV": 0.0, "conduction_band_bottom_eV": 1.02}, "HSE06": {"valence_band_top_eV": -0.25, "conduction_band_bottom_eV": 1.08}}, "host_static_permittivity_in_r²SCAN_principal_values": [11.1, 11.1, 11.2], "r²SCAN+rVV10": {"moments_and_shares": "within VASP's atomic spheres", "by_charge": {"+1": {"no_atom_moved_in_this_functional": true, "nearest_atoms_Å": {"Al": [2.63, 2.65, 2.71, 2.73], "Sb": [2.9, 2.9, 2.92, 2.93], "As": [3.04, 3.15]}, "largest_move_of_a_host_atom_Å": 0.14, "the_cell's_moment_μB": 1, "moment_on_the_guest_μB": 0.27, "highest_filled_orbital": {"eV": 0.02, "percent_on_the_guest": 32}, "lowest_empty_orbital": {"eV": 0.34, "percent_on_the_guest": 44}}, "0": {"no_atom_moved_in_this_functional": true, "nearest_atoms_Å": {"Al": [2.51, 2.53, 2.54], "As": [2.59], "Sb": [2.69, 2.69]}, "largest_move_of_a_host_atom_Å": 0.13, "the_cell's_moment_μB": 0, "highest_filled_orbital": {"eV": -0.17, "percent_on_the_guest": 24}, "lowest_empty_orbital": {"eV": 1.44, "percent_on_the_guest": 12}}}}, "HSE06": {"moments_and_shares": "Hirshfeld's and Voronoi's, in our DFT code", "by_charge": {"+1": {"nearest_atoms_Å": {"Al": [2.64, 2.66, 2.72, 2.73], "Sb": [2.91, 2.91, 2.93, 2.93], "As": [3.03, 3.14]}, "largest_move_of_a_host_atom_Å": 0.13, "the_cell's_moment_μB": 1, "moment_on_the_guest_μB": 0.29, "highest_filled_orbital": {"eV": -0.08, "percent_on_the_guest": 13}, "lowest_empty_orbital": {"eV": 0.66, "percent_on_the_guest": 26}}, "0": {"nearest_atoms_Å": {"Al": [2.5, 2.53, 2.54], "As": [2.6], "Sb": [2.7, 2.7]}, "largest_move_of_a_host_atom_Å": 0.14, "the_cell's_moment_μB": 0, "highest_filled_orbital": {"eV": -0.22, "percent_on_the_guest": 10}, "lowest_empty_orbital": {"eV": 1.79, "percent_on_the_guest": 3}}}}, "DD-RSH-CAM": {"moments_and_shares": "Hirshfeld's and Voronoi's, in our DFT code", "by_charge": {"+1": {"nearest_atoms_Å": {"Al": [2.64, 2.66, 2.72, 2.74], "Sb": [2.91, 2.91, 2.93, 2.93], "As": [3.03, 3.14]}, "largest_move_of_a_host_atom_Å": 0.13, "the_cell's_moment_μB": 1, "moment_on_the_guest_μB": 0.33, "highest_filled_orbital": {"eV": -0.17, "percent_on_the_guest": 9}, "lowest_empty_orbital": {"eV": 0.85, "percent_on_the_guest": 28}}, "0": {"nearest_atoms_Å": {"Al": [2.5, 2.52, 2.54], "As": [2.6], "Sb": [2.7, 2.7]}, "largest_move_of_a_host_atom_Å": 0.13, "the_cell's_moment_μB": 0, "highest_filled_orbital": {"eV": -0.24, "percent_on_the_guest": 7}, "lowest_empty_orbital": {"eV": 1.86, "percent_on_the_guest": 3}}}}}, "structure": {"host": {"relaxed_in": "r²SCAN+rVV10", "relaxed_by": "our DFT code", "cell": {"a": 4.179, "c": 5.918}, "sites": [["Al", "2g", 0, 0.5, 0.2691], ["Sb", "1a", 0, 0, 0], ["As", "1c", 0.5, 0.5, 0.5]], "starting_structure": "an ordered model of a disordered alloy, made by putting other elements into a structure from the Materials Project or the Crystallography Open Database and relaxing it with the learned potential PET-OMat"}, "defect_in_r²SCAN+rVV10": {"supercell_vectors_Å": [[-4.179, -8.358, -5.918], [4.179, -8.358, 5.918], [-8.358, 4.179, 5.918]], "the_16_nearest_atoms_from_the_guest_by_charge_Å": {"+1": [["Al", 2.08, 0.02, 1.61], ["Al", -2.06, 0.0, 1.66], ["Al", -0.01, 2.05, -1.77], ["Al", -0.03, -2.09, -1.76], ["Sb", -2.04, 2.06, -0.05], ["Sb", 2.04, -2.06, -0.09], ["Sb", -2.05, -2.08, -0.04], ["Sb", 2.06, 2.07, -0.11], ["As", 0.03, 0.01, 3.04], ["As", -0.01, -0.02, -3.15], ["Al", 0.02, -2.12, 4.33], ["Al", 0.0, 2.12, 4.35], ["Al", 2.05, -4.17, 1.53], ["Al", 2.06, 4.17, 1.53], ["Al", -2.02, 4.17, 1.58], ["Al", -4.15, 2.04, -1.66]], "0": [["Al", -2.16, 0.69, 1.06], ["Al", 2.17, 0.7, 1.1], ["Al", 0.02, -1.39, -2.12], ["As", 0.0, 0.74, 2.48], ["Sb", -2.19, -1.45, -0.57], ["Sb", 2.21, -1.45, -0.52], ["Al", 0.02, 2.72, -2.09], ["Sb", -2.11, 2.77, -0.55], ["Sb", 2.13, 2.78, -0.51], ["As", 0.01, 0.67, -3.52], ["Al", 0.0, -1.36, 3.78], ["As", 0.0, -3.44, 2.4], ["Al", -2.09, -3.5, 1.06], ["Al", 2.12, -3.51, 1.09], ["Al", 0.0, 2.87, 3.77], ["As", -4.2, 0.7, 2.44]]}}}, "notes": {"on all the methods": ["Charges from +4 to 0 were calculated, in a supercell of 48 atoms whose images lie 11.1 Å apart. There, at one mean-value k-point, away from Γ, VASP relaxed 104 defect structures with PBEsol, and then, with r²SCAN+rVV10, the best at each charge that the defect held. A relaxation stops, often at its first step in the second functional, once it is predicted to gain under 4 meV more in the first or 8 meV in the second (16 after its first step), and that gain is counted. One that runs out of steps may have up to 50 meV left. The size correction (after Kumagai and Oba) uses a static permittivity of 11.1 to 11.2 by axis. Of the structures in PBEsol, 72 began from random places, at charges of +2, +1 and 0. An earlier best structure at each such charge was also relaxed further in PBEsol, towards a tolerance of 0.2 meV. Where PBEsol left other forms near the best there, the lowest few were relaxed in r²SCAN+rVV10 too. Last, four in PBEsol began from the best structure of a nearby charge. That stage found no clearly lower state that is counted. Since the first supercell's size can decide between close structures, one more of them, at a charge of +1, was relaxed in r²SCAN+rVV10 in a larger one too. No clearly lower state came of that.", "Only its likeliest places and some random ones were calculated, so a lower one may have been missed.", "A guest that takes a host atom's site, and leaves that atom between the others, can count as this defect too, but the search often misses such forms. The values aren't compared with those of the two as separate defects, which may cost less.", "Only the nearest neighbours are listed, so longer bonds may be left out.", "Every value leaves out spin–orbit coupling, which in r²SCAN+rVV10 narrows the host's gap by 0.17 eV (17%).", "The host was relaxed with its symmetry kept. On a coarser k-mesh that both codes took, VASP's gap with the supercell's PAW files differs from our DFT code's in HSE06 by +0.025 eV (+1.9%), and in DD-RSH-CAM by +0.101 eV (+7.2%). The conduction-band bottom is set by our DFT code's gap, so depths below it from VASP's cells would change by as much against VASP's own.", "DD-RSH-CAM's share of exact exchange comes from the electronic permittivity in r²SCAN, and wasn't made self-consistent. Fitted to the screening in the random-phase approximation on r²SCAN's bands, its inverse range is 1.17 Å⁻¹.", "The search can still miss a lower structure. In 91 settled defects of a random sample, twelve further random starting structures at each charge that they held lowered the least energy at some Fermi level by over 0.1 eV in 11, in r²SCAN's first supercell. The median of those falls was 0.4 eV (17% of the gap), and the largest 1.9 eV. Counting unstable charges too, 27 of 424 states fell by over 0.1 eV. This record's search had one more round than was tested there, and how often that still misses a structure wasn't measured.", "To scale any error here, 0.1 eV is 7.5% of this crystal's gap in HSE06. The tests and other runs of ours that the methods' notes cite mostly used earlier builds of the programs."], "on r²SCAN+rVV10": ["Aligned by the mean electrostatic potential, HSE06's valence-band top lies 0.25 eV below r²SCAN+rVV10's, and its conduction-band bottom 0.06 eV above r²SCAN+rVV10's, whose gap is 1.02 eV with the supercell's settings. Unless it is said below, a deep level stays put while those edges move, so its depth changes by that edge's shift.", "With r²SCAN+rVV10, VASP also relaxed the states that are stable or nearly so in a larger supercell, of 96 atoms whose images lie 14.5 Å apart, and corrected them likewise. That changed their energies by −0.03 eV at +2, −0.01 eV at +1 and +0.04 eV at 0. In that cell they and the perfect crystal were last relaxed with four k-points in place of one, which by itself changed their energies by up to 0.04 eV. The results include those changes, while the structures and the relaxation that follows a capture are the first cell's. Any other charge takes the change of the nearest one that was repeated. Counting from the valence-band top, the first cell alone gave (+1/0) at 0.33 eV.", "At a charge of +1, with one unpaired electron and 43% of the atoms' spin on one Pd, it has 4 Al at 2.63 to 2.73 Å, 4 Sb at 2.90 to 2.93 Å and 2 As at 3.04 to 3.15 Å. At a charge of 0, it has 3 Al at 2.51 to 2.54 Å, 1 As at 2.59 Å and 2 Sb at 2.69 Å.", "These energies put the crystal 37 meV per atom above its competing phases of other formulas, so it is taken as level with them, which narrows the chemical potentials' range or fixes them. From its element at 0 K, whatever else that would form, it costs 1.36 eV less.", "At a charge of +1 the defect can capture an electron from the conduction-band bottom, which frees 0.95 eV. The atoms then move, by 9.9 amu^½ Å in mass-weighted distance, and give 0.24 eV to phonons. Of that relaxation, 0.03 eV is the correction for the cell's size, mostly for the ions' polarisation beyond it. The motion and its forces are only those within the cell. By the forces that set off that motion, the phonons' mean energy is 21 meV. Any error in HSE06's gap passes into these energies. This isn't the light of a transition within Pd's own d or f shells, which wasn't calculated. In our tests of an earlier version of this method in GaN, emission peaks were 0.15 to 0.9 eV too low, or 4 to 26% of its gap. In r²SCAN+rVV10 a larger supercell with four k-points makes the relaxation energy 33% lower. If the defect's level is nearly degenerate, those four can hide a real Jahn–Teller distortion, and that cell's value may itself be too low. Neither cell's value is known to be right. This capture's own is the first cell's, so it and the distance, Huang–Rhys factor, barrier and emission that go with it can't be trusted. The zero-phonon line doesn't depend on it.", "Where Pd has a partly filled d or f shell, its levels are less sure, since r²SCAN misplaces such a shell. No run was made at a negative charge, since the search stops where PBEsol shows no level of the defect's own for more electrons, so such a state isn't ruled out.", "These numbers aren't settled, and are only for information. With the Fermi level at the valence-band top, the formation energy came out at 3.37 eV at a charge of +4.", "The chemical potentials rest on energies at 0 K in r²SCAN+rVV10, by our DFT code, of the elements, the host and any competing phases, each relaxed within its symmetry and searched for lower magnetic states in small cells. Those phases were picked from lists of known and predicted crystals by earlier calculations and learned potentials' estimates, so one may have been missed. Unmeasured cells that seem to be only the host with a little of the guest weren't counted."], "on HSE06": ["Our DFT code then relaxed the perfect cell and four of the defect's structures in HSE06, on the same lattice but without dispersion forces. The perfect cell's atoms moved by up to 0.01 Å, which gained 0.01 eV, and the defect's structures were given the same moves beforehand. The valence-band top and the gap of 1.34 eV are HSE06's by our DFT code for the crystal's own cell, whose atoms were relaxed likewise, but on a k-mesh and with its symmetry kept. That widened the gap by 0.01 eV.", "At each structure's end our DFT code searched for a lower electronic state, with the net spin free. The atoms were held in that search, so it can miss a state that is lower only once they have moved. At a charge of +4 it found a state 0.09 eV lower, with a net moment of 0.0 μB, which isn't counted, since a carrier is in a band or a wide orbital there, which gains too much by exchange with itself in so small a cell.", "With r²SCAN+rVV10, VASP also relaxed the states that are stable or nearly so in a larger supercell, of 96 atoms whose images lie 14.5 Å apart, and corrected them likewise. That changed their energies by −0.03 eV at +2, −0.01 eV at +1 and +0.04 eV at 0. In that cell they and the perfect crystal were last relaxed with four k-points in place of one, which by itself changed their energies by up to 0.04 eV. HSE06 wasn't run in that cell, and its energies at those charges are given the same changes. Any other charge takes the change of the nearest one that was repeated.", "As the Fermi level rises through the gap, the defect's charge goes from +1 to 0. (+1/0) lies 0.24 eV above the valence-band top and 1.10 eV below the conduction-band bottom. No negative state was found to be stable in the gap.", "Counting from the valence-band top, the study from r²SCAN+rVV10's energies, in HSE06's gap of 1.33 eV on r²SCAN's structure, has (+1/0) at 0.38 eV.", "At a charge of +1, with one unpaired electron, it has 4 Al at 2.64 to 2.73 Å, 4 Sb at 2.92 Å and 2 As at 3.03 to 3.14 Å. At a charge of 0, it has 3 Al at 2.50 to 2.54 Å, 1 As at 2.60 Å and 2 Sb at 2.70 Å.", "The defect's own relaxation in HSE06 gained 0.02 eV at +4, 0.01 eV at +2, 0.01 eV at +1 and 0.01 eV at 0.", "At a charge of +1 the defect can capture an electron from the conduction-band bottom, which frees 1.10 eV. The atoms then move, by 9.6 amu^½ Å in mass-weighted distance, and give 0.22 eV to phonons. Of that relaxation, 0.03 eV is the correction for the cell's size, mostly for the ions' polarisation beyond it. The motion and its forces are only those within the cell. By the forces that set off that motion, the phonons' mean energy is 24 meV. Any error in HSE06's gap passes into these energies. This isn't the light of a transition within Pd's own d or f shells, which wasn't calculated. This hybrid's light, as it's calculated here, wasn't checked against measurement. In r²SCAN+rVV10 a larger supercell with four k-points makes the relaxation energy 33% lower. If the defect's level is nearly degenerate, those four can hide a real Jahn–Teller distortion, and that cell's value may itself be too low. Neither cell's value is known to be right. This capture's own is the first cell's, so it and the distance, Huang–Rhys factor, barrier and emission that go with it can't be trusted. The zero-phonon line doesn't depend on it.", "Where Pd has a partly filled d or f shell, its levels are less sure, since its starting structures and spins come from semilocal functionals, and a hybrid too can misplace such a shell. No run was made at a negative charge, since the search stops where PBEsol shows no level of the defect's own for more electrons, so such a state isn't ruled out."], "on DD-RSH-CAM": ["Our DFT code then relaxed the perfect cell and four of the defect's structures in DD-RSH-CAM, on the same lattice but without dispersion forces. The perfect cell's atoms moved by up to 0.01 Å, which gained 0.00 eV, and the defect's structures were given the same moves beforehand. The valence-band top and the gap of 1.42 eV are DD-RSH-CAM's by our DFT code for the crystal's own cell, whose atoms were relaxed likewise, but on a k-mesh and with its symmetry kept. That widened the gap by 0.01 eV. DD-RSH-CAM's share of exact exchange falls from 100% at short range to 11% at long range, which is the inverse of the crystal's electronic permittivity, and is half way between at 0.4 Å.", "At each structure's end our DFT code searched for a lower electronic state, with the net spin free. The atoms were held in that search, so it can miss a state that is lower only once they have moved. For the states that count it found none more than 0.03 eV lower.", "With r²SCAN+rVV10, VASP also relaxed the states that are stable or nearly so in a larger supercell, of 96 atoms whose images lie 14.5 Å apart, and corrected them likewise. That changed their energies by −0.03 eV at +2, −0.01 eV at +1 and +0.04 eV at 0. In that cell they and the perfect crystal were last relaxed with four k-points in place of one, which by itself changed their energies by up to 0.04 eV. DD-RSH-CAM wasn't run in that cell, and its energies at those charges are given the same changes. Any other charge takes the change of the nearest one that was repeated.", "As the Fermi level rises through the gap, the defect's charge goes from +1 to 0. (+1/0) lies 0.30 eV above the valence-band top and 1.12 eV below the conduction-band bottom. No negative state was found to be stable in the gap.", "Counting from the valence-band top, the study from r²SCAN+rVV10's energies, in HSE06's gap of 1.3 eV, has (+1/0) at 0.38 eV. That puts (+1/0) 0.95 eV below HSE06's conduction-band bottom.", "At a charge of +1, with one unpaired electron and 33% of the atoms' spin on one Pd, it has 4 Al at 2.64 to 2.74 Å, 4 Sb at 2.92 Å and 2 As at 3.03 to 3.14 Å. At a charge of 0, it has 3 Al at 2.50 to 2.54 Å, 1 As at 2.60 Å and 2 Sb at 2.70 Å.", "In DD-RSH-CAM some of the charge is in a band at a charge of +4, so that state is left out.", "The defect's own relaxation in DD-RSH-CAM gained 0.01 eV at +2, 0.01 eV at +1 and 0.01 eV at 0.", "At a charge of +1 the defect can capture an electron from the conduction-band bottom, which frees 1.12 eV. The atoms then move, by 9.5 amu^½ Å in mass-weighted distance, and give 0.18 eV to phonons. Of that relaxation, 0.03 eV is the correction for the cell's size, mostly for the ions' polarisation beyond it. The motion and its forces are only those within the cell. By the forces that set off that motion, the phonons' mean energy is 27 meV. Any error in DD-RSH-CAM's gap passes into these energies. This isn't the light of a transition within Pd's own d or f shells, which wasn't calculated. This hybrid's light, as it's calculated here, wasn't checked against measurement. In r²SCAN+rVV10 a larger supercell with four k-points makes the relaxation energy 33% lower. If the defect's level is nearly degenerate, those four can hide a real Jahn–Teller distortion, and that cell's value may itself be too low. Neither cell's value is known to be right. This capture's own is the first cell's, so it and the distance, Huang–Rhys factor, barrier and emission that go with it can't be trusted. The zero-phonon line doesn't depend on it.", "Where Pd has a partly filled d or f shell, its levels are less sure, since its starting structures and spins come from semilocal functionals, and a hybrid too can misplace such a shell. No run was made at a negative charge, since the search stops where PBEsol shows no level of the defect's own for more electrons, so such a state isn't ruled out."]}, "run_times": ["HSE06 single point, with a search for lower states, in our DFT code, 2 runs (48 to 49 atoms): 62 to 197 s each on 8 vCPUs (AMD EPYC, Intel Xeon).", "HSE06 relaxation, with a search for lower states, in our DFT code, 6 runs (48 to 49 atoms): 181 to 472 s each on 8 vCPUs (AMD EPYC, Intel Xeon).", "HSE06 band edges of the host in our DFT code, 2 runs (4 atoms): 6 s each on 16 vCPUs (AMD EPYC).", "HSE06 relaxation of the host's own cell in our DFT code (4 atoms): 9 s on 8 vCPUs (AMD EPYC).", "DD-RSH-CAM single point, with a search for lower states, in our DFT code, 2 runs (48 to 49 atoms): 121 to 254 s each on 8 vCPUs (AMD EPYC, Intel Xeon).", "DD-RSH-CAM relaxation, with a search for lower states, in our DFT code, 6 runs (48 to 49 atoms): 280 to 803 s each on 8 vCPUs (AMD EPYC, Intel Xeon).", "DD-RSH-CAM band edges of the host in our DFT code, 2 runs (4 atoms): 7 s each on 16 vCPUs (AMD EPYC).", "DD-RSH-CAM relaxation of the host's own cell in our DFT code (4 atoms): 16 s on 8 vCPUs (Intel Xeon).", "HSE06 single point of a reference in our DFT code (1 atoms): 12 s on 8 vCPUs (AMD EPYC).", "r²SCAN+rVV10 single point, with a search for lower states, in our DFT code, 3 runs (48 to 49 atoms): 30 to 45 s each on 8 vCPUs (AMD EPYC).", "r²SCAN+rVV10 single point of a reference in our DFT code (1 atoms): 4 s on 8 vCPUs (Intel Xeon).", "G₀W₀ of the host in our DFT code (4 atoms): 9 s on 16 vCPUs (AMD EPYC).", "G₀W₀ of a doped supercell in our DFT code (49 atoms): 88 s on 16 vCPUs (Intel Xeon)."]}